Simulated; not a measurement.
{"formula": "NiTi4O4(PO4)4", "space_group": "P2_1/c", "property": "band gap", "method": {"name": "HSE06, without phonons or spin–orbit coupling", "program": "dft", "known_error": "In our tests on 44 magnetic insulators of 3d metals, HSE06 missed the measured gap, mostly an edge of absorption, by 0.7 eV on average, and was usually too wide."}, "notes": ["Whether the gap is direct is left open, since the calculated cell is nearly 2 copies of a smaller one, whose bands it folds together.", "The remaining notes are on the crystal's structure and ground state.", "r²SCAN+U can choose the wrong magnetic order, or give one to a crystal that really has none."], "caution": "The crystal's structure or ground state is in some doubt; see the notes after the results.", "structure": {"cell": {"a": 7.474, "b": 7.312, "c": 14.719, "beta": 120.1}, "sites": [["Ni", "2a", 0, 0, 0], ["Ti", "4e", 0.2633, 0.2411, 0.3772], ["Ti", "4e", 0.2856, 0.7179, 0.1325], ["P", "4e", 0.0005, 0.128, 0.6274], ["P", "4e", 0.4908, 0.1166, 0.1209], ["O", "4e", 0.007, 0.1633, 0.8944], ["O", "4e", 0.086, 0.246, 0.7257], ["O", "4e", 0.0927, 0.7457, 0.4698], ["O", "4e", 0.1667, 0.4999, 0.88], ["O", "4e", 0.1747, 0.016, 0.6268], ["O", "4e", 0.3153, -0.0061, 0.116], ["O", "4e", 0.3405, 0.4981, 0.3781], ["O", "4e", 0.394, 0.2525, 0.5281], ["O", "4e", 0.4145, 0.7346, 0.2793], ["O", "4e", 0.505, 0.6632, 0.1228]], "relaxed_in": "r²SCAN+U (U = 2.4 eV on Ni and 1.4 eV on Ti)", "starting_structure": "a calculated one from the Alexandria database"}, "values": {"band_gap_eV": 2.48, "gap_type": null, "least_direct_gap_eV": null, "sizes_of_the_largest_moments_within_atomic_spheres_μB": {"Ni": 1.78, "O": 0.82}}, "ground_state": {"method": "r²SCAN+U", "program": "dft", "energy_above_hull_meV_per_atom": 68, "band_gap_eV": 1.09, "magnetic_order": "ferromagnetic", "kind_of_order_is_decided_in_this_method": false}, "notes_on_the_results": {"notes": ["The remaining notes are on the crystal's structure and ground state.", "The magnetic order is undecided, since the lowest states are too close to rank with confidence. The spins lie 7.3 Å or more apart and hardly couple, so they would be paramagnetic at all but the lowest temperatures."]}, "run_times": {"this_property": ["HSE06 single point with band energies (58 atoms, 12 k-points, bands at 7 k-points, spin-polarised): 1.9 min on 32 vCPUs (Intel Xeon)."]}}